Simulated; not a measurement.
{"formula": "C4H10CuIN2", "space_group": "C2/m", "property": "band gap", "method": {"name": "HSE06, without phonons or spin–orbit coupling, but for the values that name the coupling", "program": "dft", "known_error": "In our tests on 80 compounds of Cu or Ag, HSE06 missed the measured gap by 0.35 eV on average, and was usually too narrow."}, "notes": ["The change that spin–orbit coupling makes to the gap is from HSE06 made self-consistent with it.", "The remaining notes are on the crystal's structure and ground state.", "r²SCAN binds monovalent Cu in halides too weakly against divalent Cu and the metal, by 0.3 to 0.5 eV for each Cu atom in our tests against measurement. So it makes the real CuCl, CuBr and CuI unstable, and halides with less Cu too stable."], "values": {"band_gap_eV": 3.87, "gap_type": "direct", "valence_top_at": "Γ", "conduction_bottom_at": "Γ", "least_direct_gap_eV": 3.87, "band_gap_with_spin_orbit_eV": 3.86, "least_direct_gap_with_spin_orbit_eV": 3.86}, "structure": {"cell": {"a": 9.964, "b": 12.079, "c": 6.693, "beta": 120.22}, "sites": [["N", "8j", 0.1731, 0.1405, 0.4323], ["H", "8j", 0.028, 0.2346, 0.7681], ["H", "8j", 0.1003, 0.419, 0.3502], ["H", "8j", 0.1208, 0.25, 0.1645], ["H", "8j", 0.1302, 0.3448, 0.5964], ["H", "8j", 0.1481, 0.1277, 0.5612], ["Cu", "4i", 0.0873, 0, 0.2197], ["C", "8j", 0.0977, 0.2432, 0.3075], ["C", "8j", 0.157, 0.3465, 0.4568], ["I", "4i", 0.2163, 0, 0.9607]], "relaxed_in": "r²SCAN+rVV10", "starting_structure": "a measured one from the Crystallography Open Database"}, "ground_state": {"method": "r²SCAN+rVV10", "program": "dft", "energy_above_hull_meV_per_atom": 132, "band_gap_eV": 2.41, "band_gap_with_spin_orbit_eV": 2.4, "magnetic_order": "none"}, "notes_on_the_results": {"notes": ["The remaining notes are on the crystal's structure and ground state.", "Its volume ends 6% smaller than in the measured structure from which it began. The calculation leaves out thermal and zero-point expansion."]}, "run_times": {"this_property": ["HSE06 single point with band energies (36 atoms, 36 k-points, bands at 4 k-points): 40 s on 16 vCPUs (AMD EPYC).", "HSE06 single point (36 atoms, 12 k-points): 18 s on 16 vCPUs (AMD EPYC).", "HSE06+SOC single point (36 atoms, 12 k-points): 75 s on 16 vCPUs (AMD EPYC).", "Together these used 35 vCPU-minutes."]}}